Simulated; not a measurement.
{"reaction": "[Ge(OH)₄] + C₉H₇NO ⇌ [Ge(C₉H₆NO)(OH)₃] + H₂O", "what": "Exchange of hydroxide, oxide or water for C₉H₇NO, to give Ge(IV) with 1 × 8-hydroxyquinolinate, at a net charge of 0", "ligand": {"name": "8-hydroxyquinolinate", "as_a_neutral_molecule": "C₉H₇NO", "SMILES_without_its_movable_protons,_and_with_its_donors_numbered": "[O-:1]c1cccc2ccc[n:2]c12"}, "about": "An equilibrium in water at 25 °C and infinite dilution, of the sort that decides what wet etches, cleans and polishes dissolve and keep in solution. A complex here has one central atom, and is given in its lowest form found, with whatever number of bound waters that has. Ions and ligands are crossed to fill series, so many of these species would really precipitate, polymerise or react further, or form too slowly to be seen, and none of that is considered.", "series": ["Exchange of hydroxide, oxide or water for C₉H₇NO, to give M(IV) with 1 × 8-hydroxyquinolinate, at a net charge of 0", "Exchange of hydroxide, oxide or water for L, with a charge of 0, to give Ge(IV) with 1 × L, at a net charge of 0", "Exchange of hydroxide, oxide or water for C₉H₇NO, to give Ge(IV) with n × 8-hydroxyquinolinate, at a net charge of 0", "Exchange of hydroxide, oxide or water for C₉H₇NO, to give Ge(IV) with 1 × 8-hydroxyquinolinate, at a net charge of q"], "method": {"solvent": "There are two models of the water, both inside a continuum. The fuller one gives each solute 12 explicit outer waters, beyond any that are bound to its centre. The other has no outer waters. The continuum has no hydrogen bonds, and hydrates small or highly charged ions too weakly, so without outer waters a reaction that neutralises charge is often too favourable by many powers of ten.", "structures": "The learned potential OrbMol-v2, with a cheap continuum and corrections from DFT, searched the number of bound waters, the donors, the protons' places, the shape and the conformation. The lowest forms were then relaxed in B3LYP-D4 by PySCF, in C-PCM water with SMD's radii, with def2-SVP on H to F, def2-TZVP on heavier atoms (less the main groups' f functions), and diffuse functions on N, chalcogens and halogens. They were ranked by their free energy in ωB97M-V, the main method, less 8 kJ/mol for each bound water, which is our estimate of its gain from outer waters. The lowest was given outer waters, as were any close second and any likely form with one or two more bound waters, which may last only among outer ones. The lowest of those was then taken, by that method and the potential's vibrations, or by DFT's own where those were in doubt. It's used in every method. The model with no outer waters uses the form from which that cluster was begun, which needn't be its own lowest. Except under its clusters, a species is described below as it is with no outer waters.", "outer_waters": "The learned potential searched about 250 arrangements of the outer waters on that form, and B3LYP-D4 relaxed the whole of the likeliest cluster in which the solute keeps its protons and ligands. Its vibrations are from one-sided differences of DFT's forces, less the potential's estimate of their anharmonic error. A solute X has the chemical potential of X(H₂O)₁₂, less that of (H₂O)₁₂ at a twelfth of the liquid's concentration. One minimum so stands for the liquid's many arrangements. Bound waters may come off as it relaxes, which leaves more than 12 outer ones, and those further ones are subtracted at water's own chemical potential. The solute's conformation isn't searched again among the waters, so it may keep an inner hydrogen bond that they would really open. A free ligand, or an ion with only water's ligands, usually has the mean of two or three independent searches. Any CCSD(T) value with outer waters is ωB97M-V's, plus what CCSD(T) changes in the reaction without them, in which each proton is for this counted as H₃O⁺ less H₂O. There is none if a species has another form among the waters.", "free_energies": "All methods share the terms for nuclear motion: a rigid rotor with B3LYP-D4's unscaled harmonic vibrations, from differences of its forces, with Grimme's free-rotor entropy for modes under about 100 cm⁻¹. Small imaginary wavenumbers, which waters' nearly free turns often give, count as real. The terms include the spin's multiplicity and the symmetry number, which for a complex and its clusters is that of its donors on the nearest ideal polyhedron, halved if it's chiral and its ligand isn't. A linear complex has the whole molecule's, if that is larger. Other forms, conformers and orbital degeneracy aren't counted. Solutes are at 1 mol/L, and water is the pure liquid.", "energies": "Final energies are single points by PySCF, in the def2-TZVPD basis with density fitting, in SMD's continuum of water at 25 °C, with SMD18's radii for Br and I and at least 2 Å for each metal. Elements past Kr have def2's scalar-relativistic core potentials, and there is no other relativity, no spin–orbit coupling and no counterpoise correction. The second continuum is C-PCM, with 1.2 times the van der Waals radii (1.32 Å for H, and at least 2.4 Å for metals) and no surface tensions. The values in a vacuum are on the same structures. There most ions with two or more negative charges don't bind their last electrons, which only the basis holds in. CCSD(T) is a composite estimate of its basis limit in a vacuum, with ωB97M-V's solvation energy added: Hartree–Fock in quadruple zeta, MP2's correlation extrapolated from triple and quadruple zeta (both by PySCF), and Psi4's DLPNO-CCSD(T) less its local MP2 in triple zeta, with its normal cut-offs, but for a tight one on pairs and looser ones on triples. The bases are jun-cc-pV(n+d)Z for H, B to F and Al to Cl, cc-pwCVnZ for the d block, and aug-cc-pwCVnZ less its highest diffuse shell for the heavier p block, with core potentials from Cu on. The d block's outer cores and the heavier p block's d shells are correlated, and other cores are frozen. On 14 small reactions of ours, the local approximation was 0.014 eV (0.6% of their mean size) from canonical CCSD(T) on average, and at most 0.04 eV (3%), and bound every complex a little too weakly.", "water": "With outer waters, a water molecule's chemical potential is the step from (H₂O)₁₂ to (H₂O)₁₃, by the means of about 16 searches of each. Without them, it's that of one molecule in the continuum, at 55.34 mol/L.", "properties": "Charges, spins and Wiberg's bond orders are of ωB97M-V's orbitals in SMD, in intrinsic atomic orbitals that are built on the free atoms' Hartree–Fock orbitals. The frontier levels are that calculation's too, where the lowest empty one is often a diffuse state, and the dipole is about the centre of mass.", "tests": "Of 464 species that were searched again with twice the starts, 13 came out over 14 kJ/mol lower with outer waters, which is 2.5 powers of ten in a constant, and 13 as much higher. The largest fall was 25 kJ/mol. Of 925 searches of outer waters on ions that had several, 1 ended over 25 kJ/mol above their middle one, or the lower of two. Such a stray is left out, but wouldn't be noticed in a complex with a ligand, which nearly always has only one. In 189 reactions with no outer waters, ωB97M-V/def2-QZVPPD was 2.9 kJ/mol from the main method on average (4.2% of their free energies' mean size). In 189 reactions with no outer waters, ωB97M-V by Psi4 was 0.9 kJ/mol from the main method on average (1.3% of their free energies' mean size).", "runs": "The runs below include those on rival forms, whose warnings needn't apply to the forms that are used."}, "results": [{"model": "with 12 outer waters", "equation": "[Ge(OH)₄] + C₉H₇NO ⇌ [Ge(C₉H₆NO)(OH)₃] + H₂O", "known_error": "We found too few measured constants of this sort to check it. As a rough guide, this is the check of our binding constants. Against 553 binding constants that were measured, or follow from measured constants, ωB97M-V's values with 12 outer waters were 2.5 powers of ten off on average (50% of their mean size), with a mean error of +1.8.", "scatter": "Independent searches of one solute's outer waters scatter by about 6 kJ/mol, which here is a standard deviation of about 1.3 in the value.", "log₁₀ K of exchange": {"ωB97M-V": 6.3, "PBE0-D3(BJ)": 4.9, "r²SCAN-D4": 6.3, "CCSD(T)": 5.0}, "agreement": "The 4 methods agree in sign, and span 1.4, or 22% of ωB97M-V's value. They share the structures and the model of the water, whose errors aren't in that spread."}, {"model": "with no outer waters", "equation": "[Ge(OH)₄] + C₉H₇NO ⇌ [Ge(C₉H₆NO)(OH)₃] + H₂O", "known_error": "We found too few measured constants of this sort to check it. As a rough guide, this is the check of our binding constants. Against 553 binding constants that were measured, or follow from measured constants, ωB97M-V's values with no outer waters were 9.3 powers of ten off on average (185% of their mean size), with a mean error of +9.3.", "log₁₀ K of exchange": {"ωB97M-V": 1.4, "PBE0-D3(BJ)": 1.3, "r²SCAN-D4": 2.2, "LC-ωPBE-D3(BJ)": 1.7, "CCSD(T)": 0.1}, "agreement": "The 5 methods agree in sign, and span 2.1, or 150% of ωB97M-V's value. They share the structures and the model of the water, whose errors aren't in that spread.", "in_another_continuum": {"ωB97M-V in C-PCM": 1.8}}], "free_energy's_parts_kJ_per_mol": {"ωB97M-V energy in a vacuum": -18.0, "ωB97M-V SMD solvation": -13.2, "B3LYP-D4 nuclear motion, with spin and symmetry": 23.0, "total with no outer waters": -8.1, "ωB97M-V change to the model with outer waters": -27.9, "total with 12 outer waters": -36.0}, "species": [{"species": "[Ge(OH)₄]", "spin": "singlet", "coordination_number": 4, "shape": "tetrahedral", "bonds_to_the_centre": [{"donor": "OH", "B3LYP-D4_lengths_Å": [1.774, 1.774, 1.774, 1.774], "ωB97M-V_bond_orders": [0.78, 0.78, 0.78, 0.78]}], "ωB97M-V_charges_e": {"Ge": 1.8, "OH, on average": -0.45}, "most_positive_proton": {"on": "O", "ωB97M-V_charge_e": 0.421, "B3LYP-D4_bond_length_Å": 0.971}, "ωB97M-V_levels_eV": {"highest filled": -11.522, "lowest empty": 0.445}, "ωB97M-V_dipole_D": 0.01, "ωB97M-V_SMD_solvation_energy_kJ_per_mol": -80.2, "CCSD_T1_diagnostic": 0.0129, "B3LYP-D4_zero_point_energy_kJ_per_mol": 140.5, "B3LYP-D4_symmetric_stretch_of_the_bonds_to_the_centre_cm⁻¹": 674, "symmetry_number": 12, "searched": {"relaxations by the learned potential": 264, "constitutions ranked by DFT": 5, "forms that DFT began to relax": 7}, "its_clusters_with_outer_waters": [{"hydrogen_bonds_given_to_the_outer_waters": 4, "hydrogen_bonds_taken_from_them": 3, "ωB97M-V_charge_on_them_e": 0.18, "B3LYP-D4_bonds_to_the_centre_Å": {"OH": [1.765, 1.769, 1.777, 1.778]}, "ωB97M-V_chemical_potential_less_that_with_no_outer_waters_kJ_per_mol": 5.1}, {"hydrogen_bonds_given_to_the_outer_waters": 4, "hydrogen_bonds_taken_from_them": 5, "ωB97M-V_charge_on_them_e": 0.08, "B3LYP-D4_bonds_to_the_centre_Å": {"OH": [1.765, 1.768, 1.78, 1.783]}, "ωB97M-V_chemical_potential_less_that_with_no_outer_waters_kJ_per_mol": 11.3}, {"hydrogen_bonds_given_to_the_outer_waters": 4, "hydrogen_bonds_taken_from_them": 5, "ωB97M-V_charge_on_them_e": 0.08, "B3LYP-D4_bonds_to_the_centre_Å": {"OH": [1.767, 1.77, 1.775, 1.782]}, "ωB97M-V_chemical_potential_less_that_with_no_outer_waters_kJ_per_mol": 9.2}]}, {"species": "C₉H₇NO", "spin": "singlet", "the_ligands'_movable_protons_are_on": {"phenolic O": 1}, "most_positive_proton": {"on": "O", "ωB97M-V_charge_e": 0.407, "B3LYP-D4_bond_length_Å": 0.98}, "ωB97M-V_most_negative_donor's_charge_e": -0.56, "ωB97M-V_levels_eV": {"highest filled": -8.234, "lowest empty": 0.318}, "ωB97M-V_dipole_D": 4.21, "ωB97M-V_SMD_solvation_energy_kJ_per_mol": -22.0, "CCSD_T1_diagnostic": 0.0117, "B3LYP-D4_zero_point_energy_kJ_per_mol": 367.7, "symmetry_number": 1, "searched": {"relaxations by the learned potential": 132, "constitutions ranked by DFT": 2, "forms that DFT began to relax": 4}, "its_clusters_with_outer_waters": [{"hydrogen_bonds_given_to_the_outer_waters": 1, "hydrogen_bonds_taken_from_them": 3, "ωB97M-V_charge_on_them_e": -0.1, "ωB97M-V_chemical_potential_less_that_with_no_outer_waters_kJ_per_mol": 27.9}, {"hydrogen_bonds_given_to_the_outer_waters": 1, "hydrogen_bonds_taken_from_them": 4, "ωB97M-V_charge_on_them_e": -0.1, "ωB97M-V_chemical_potential_less_that_with_no_outer_waters_kJ_per_mol": 25.1}, {"hydrogen_bonds_given_to_the_outer_waters": 1, "hydrogen_bonds_taken_from_them": 3, "ωB97M-V_charge_on_them_e": -0.1, "ωB97M-V_chemical_potential_less_that_with_no_outer_waters_kJ_per_mol": 20.0}]}, {"species": "[Ge(C₉H₆NO)(OH)₃]", "spin": "singlet", "coordination_number": 5, "shape": "trigonal bipyramidal", "opposite_each_other": ["OH and ring N of C₉H₆NO"], "bonds_to_the_centre": [{"donor": "phenolic O of C₉H₆NO", "B3LYP-D4_lengths_Å": [1.864], "ωB97M-V_bond_orders": [0.6]}, {"donor": "ring N of C₉H₆NO", "B3LYP-D4_lengths_Å": [2.079], "ωB97M-V_bond_orders": [0.42]}, {"donor": "OH", "B3LYP-D4_lengths_Å": [1.805, 1.805, 1.839], "ωB97M-V_bond_orders": [0.73, 0.73, 0.67]}], "ωB97M-V_charges_e": {"Ge": 1.7, "C₉H₆NO": -0.23, "OH, on average": -0.49}, "most_positive_proton": {"on": "O", "ωB97M-V_charge_e": 0.407, "B3LYP-D4_bond_length_Å": 0.971}, "ωB97M-V_levels_eV": {"highest filled": -8.416, "lowest empty": -0.178}, "ωB97M-V_dipole_D": 6.61, "ωB97M-V_SMD_solvation_energy_kJ_per_mol": -84.5, "CCSD_T1_diagnostic": 0.0132, "B3LYP-D4_zero_point_energy_kJ_per_mol": 452.4, "symmetry_number": 1, "searched": {"relaxations by the learned potential": 176, "constitutions ranked by DFT": 17, "forms that DFT began to relax": 9}, "other_forms": [{"form": "[Ge(C₉H₆NO)(OH)₃(H₂O)]", "spin": "singlet", "shape": "octahedral", "donors": {"phenolic O of C₉H₆NO": 1, "ring N of C₉H₆NO": 1, "H₂O": 1, "OH": 3}, "free_energy_above_it_with_no_outer_waters_kJ_per_mol": {"ωB97M-V": 16.1, "PBE0-D3(BJ)": 20.5, "r²SCAN-D4": 13.7, "LC-ωPBE-D3(BJ)": 22.0}}], "B3LYP-D4_harmonic_wavenumbers_cm⁻¹": "49 81 141 171 173 176 228 234 253 267 269 293 309 330 332 429 465 483 517 550 583 607 615 632 652 660 671 776 779 811 821 866 888 927 936 940 967 984 1018 1034 1057 1077 1124 1145 1181 1250 1258 1297 1376 1414 1445 1465 1504 1547 1639 1648 1672 3190 3201 3205 3211 3219 3228 3780 3781 3799", "B3LYP-D4_atoms_Å": "Ge 0.000 0.000 0.000; O -0.006 1.851 0.223; C -0.770 2.341 1.215; C -0.897 3.681 1.529; C -1.739 4.069 2.605; C -2.446 3.151 3.361; C -2.334 1.767 3.060; C -2.991 0.709 3.739; C -2.789 -0.601 3.339; C -1.930 -0.880 2.256; N -1.310 0.099 1.612; C -1.491 1.389 1.985; H -0.352 4.431 0.952; H -1.824 5.134 2.836; H -3.088 3.471 4.184; H -3.655 0.939 4.576; H -3.285 -1.429 3.847; H -1.748 -1.900 1.915; O 1.045 -1.031 1.050; O 1.168 0.259 -1.396; O -1.339 -0.808 -0.902; H 1.887 -1.220 0.605; H 1.427 -0.584 -1.797; H -1.087 -0.941 -1.830", "forms_compared_with_outer_waters": {"about": "Each is from its own search, and as DFT left it. Their free energies are by ωB97M-V and the learned potential's vibrations, and are unsure by about 10 kJ/mol. ", "forms": [{"form": "[Ge(C₉H₆NO)(OH)₃]", "spin": "singlet", "shape": "trigonal bipyramidal", "donors": {"phenolic O of C₉H₆NO": 1, "ring N of C₉H₆NO": 1, "OH": 3}, "free_energy_kJ_per_mol": 0}, {"form": "[Ge(C₉H₆NO)(OH)₃(H₂O)]", "spin": "singlet", "shape": "octahedral", "donors": {"phenolic O of C₉H₆NO": 1, "ring N of C₉H₆NO": 1, "H₂O": 1, "OH": 3}, "free_energy_kJ_per_mol": 9}]}, "its_clusters_with_outer_waters": [{"hydrogen_bonds_given_to_the_outer_waters": 3, "hydrogen_bonds_taken_from_them": 4, "ωB97M-V_charge_on_them_e": -0.07, "B3LYP-D4_bonds_to_the_centre_Å": {"phenolic O of C₉H₆NO": [1.864], "ring N of C₉H₆NO": [2.083], "OH": [1.796, 1.8, 1.844]}, "ωB97M-V_chemical_potential_less_that_with_no_outer_waters_kJ_per_mol": -4.0}], "the_first_cluster's_B3LYP-D4_atoms_Å": "Ge 0.000 0.000 0.000; O 0.191 1.854 0.049; C -0.527 2.519 0.970; C -0.538 3.892 1.125; C -1.345 4.472 2.140; C -2.129 3.712 2.989; C -2.136 2.297 2.851; C -2.887 1.384 3.635; C -2.802 0.025 3.386; C -1.968 -0.448 2.351; N -1.259 0.393 1.612; C -1.326 1.727 1.837; H 0.068 4.520 0.471; H -1.340 5.560 2.245; H -2.743 4.178 3.761; H -3.530 1.765 4.433; H -3.372 -0.693 3.976; H -1.879 -1.512 2.126; O 0.928 -1.097 1.084; O 1.170 0.037 -1.424; O -1.442 -0.694 -0.815; H 1.812 -1.346 0.709; H 1.414 -0.869 -1.742; H -1.250 -1.058 -1.718; O -1.113 -1.828 -3.261; H -0.184 -1.737 -3.526; H -1.613 -1.311 -3.939; O -2.138 2.059 -3.620; H -2.552 1.832 -2.754; H -1.166 2.018 -3.467; O -2.227 -0.177 -5.119; H -2.312 0.676 -4.610; H -3.044 -0.282 -5.630; O -0.362 -3.542 1.080; H 0.157 -4.179 1.593; H 0.121 -2.684 1.167; O 0.613 1.728 -3.402; H 1.207 2.488 -3.313; H 0.836 1.115 -2.647; O 3.645 0.897 -0.648; H 2.740 0.688 -0.990; H 4.174 1.092 -1.436; O 3.403 -1.820 0.073; H 3.695 -0.904 -0.126; H 3.050 -2.138 -0.787; O -3.268 1.305 -1.195; H -4.157 0.936 -1.293; H -2.681 0.528 -1.023; O 1.997 -2.154 -4.978; H 2.868 -2.043 -5.387; H 1.486 -1.339 -5.225; O 2.002 -2.447 -2.248; H 2.058 -2.378 -3.232; H 1.267 -3.080 -2.055; O -0.177 -4.030 -1.638; H -0.790 -3.419 -2.085; H -0.293 -3.865 -0.672; O 0.556 0.076 -5.614; H -0.408 -0.099 -5.627; H 0.660 0.711 -4.866"}], "run_times": ["a search by a learned potential (OrbMol-v2, with a cheap continuum), with single points by B3LYP-D4 in C-PCM water in PySCF, 3 runs (3 to 18 atoms): 18 to 167 s each on 8 vCPUs (AMD EPYC, Intel Xeon).", "relaxation of the likeliest forms by B3LYP-D4 in C-PCM water, in PySCF, 3 runs (3 to 12 atoms): 17 to 182 s each on 4 vCPUs (AMD EPYC).", "a search by a learned potential (OrbMol-v2, with a cheap continuum), with single points and forces by B3LYP-D4 in C-PCM water in PySCF, 2 runs (15 to 30 atoms): 105 to 1,014 s each on 8 vCPUs (AMD EPYC, Intel Xeon).", "vibrations by B3LYP-D4 in C-PCM water, in PySCF, 2 runs (3 to 9 atoms): 5 to 108 s each on 4 vCPUs (AMD EPYC).", "def2-TZVPD single points in PySCF, in four functionals in SMD water, and in ωB97M-V also in C-PCM and a vacuum, 7 runs (3 to 18 atoms): 11 to 536 s each on 4 vCPUs (AMD EPYC, Intel Xeon).", "a search for forms with more bound waters by a learned potential (OrbMol-v2, with a cheap continuum), with single points by B3LYP-D4 in C-PCM water in PySCF (15 atoms): 37 s on 8 vCPUs (Intel Xeon).", "a search of outer waters by a learned potential (OrbMol-v2, with a cheap continuum), 8 runs (45 to 63 atoms): 474 to 1,568 s each on 32 vCPUs (AMD EPYC, Intel Xeon).", "relaxation with outer waters by B3LYP-D4 in C-PCM water, in PySCF, 6 runs (45 to 54 atoms): 493 to 909 s each on 16 vCPUs (AMD EPYC).", "vibrations with outer waters by B3LYP-D4 in C-PCM water, in PySCF, 12 runs (45 to 60 atoms): 1,415 to 3,724 s each on 32 vCPUs (AMD EPYC, Intel Xeon).", "def2-TZVPD single points in PySCF, in three functionals in SMD water, 3 runs (45 atoms): 527 to 1,460 s each on 16 vCPUs (AMD EPYC, Intel Xeon).", "relaxation of the likeliest forms by B3LYP-D4 in C-PCM water, in PySCF (18 atoms): 138 s on 8 vCPUs (AMD EPYC).", "vibrations by B3LYP-D4 in C-PCM water, in PySCF, 3 runs (18 to 27 atoms): 266 to 1,233 s each on 16 vCPUs (AMD EPYC, Intel Xeon).", "def2-TZVPD single points in PySCF, in three functionals in SMD water, 5 runs (54 to 63 atoms): 693 to 2,161 s each on 32 vCPUs (AMD EPYC).", "relaxation of the likeliest forms by B3LYP-D4 in C-PCM water, in PySCF (27 atoms): 661 s on 16 vCPUs (AMD EPYC).", "def2-TZVPD single points in PySCF, in four functionals in SMD water, and in ωB97M-V also in C-PCM and a vacuum, 4 runs (24 to 27 atoms): 592 to 1,219 s each on 8 vCPUs (AMD EPYC, Intel Xeon).", "relaxation with outer waters by B3LYP-D4 in C-PCM water, in PySCF, 2 runs (60 to 63 atoms): 694 to 1,178 s each on 32 vCPUs (AMD EPYC)."]}